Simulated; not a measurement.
{"formula": "C16H17BrO4", "space_group": "P2_1", "property": "refractive index and optical absorption", "method": {"name": "r²SCAN+rVV10 by independent particles, moved to HSE06's gap, without excitons, local fields, phonons or spin–orbit coupling", "program": "dft", "known_error": "In our tests on three crystals of molecules or rare-gas atoms the refractive index was 6 to 9% too high, partly because their relaxed cells are denser than the measured ones."}, "notes": ["Local fields, which are strong in a molecule or a molecular ion, would lower the index most along its bonds, and can halve the birefringence, though they hardly changed a carbonate's.", "The onsets rest on HSE06's gap, which is too narrow in such crystals, and leave out excitons, which lower a real edge and so take back much of that error, or reverse it. In our two tests, that gap lay 0.3 and 0.4 eV above the measured edge of absorption.", "Coordinates of k are in the reciprocal axes of the conventional cell.", "The remaining notes are on the crystal's structure and ground state.", "In a crystal of molecules, the gap in r²SCAN+rVV10 was typically 35 to 45% narrower than by G₀W₀ in our tests."], "values": {"refractive_index_at_long_wavelengths": 1.68, "electronic_permittivity": 2.84, "refractive_index_at_589_nm": 1.72, "refractive_index_at_589_nm_by_polarisation": {"along b": 1.65, "at 45° from a": 1.7, "at 18° from c": 1.8}, "birefringence_at_long_wavelengths": 0.146, "birefringence_at_589_nm": 0.149, "abbe_number": 26, "onset_of_direct_absorption_at_1_per_μm_eV": 4.41, "onset_above_band_gap_eV": 0.0, "onset_of_direct_absorption_at_10_per_μm_eV": 4.41, "direct_absorption_at_589_nm_per_μm": 0, "efficiency_of_an_ideal_solar_cell_0.5_μm_thick_by_direct_absorption_percent": 0.0}, "structure": {"cell": {"a": 11.144, "b": 6.892, "c": 11.193, "beta": 117.78}, "sites": [["C", "2a", 0.0316, 0, 0.4236], ["C", "2a", 0.03, 0.6981, 0.9375], ["C", "2a", 0.0312, 0.6767, 0.0614], ["C", "2a", 0.0994, 0.4889, 0.7075], ["C", "2a", 0.1408, 0.6832, 0.787], ["C", "2a", 0.1501, 0.6183, 0.1722], ["C", "2a", 0.1463, 0.6633, 0.9241], ["C", "2a", 0.2668, 0.052, 0.5078], ["C", "2a", 0.264, 0.6036, 0.0367], ["C", "2a", 0.2669, 0.5802, 0.1614], ["C", "2a", 0.2746, 0.7228, 0.7879], ["C", "2a", 0.2929, 0.0536, 0.8903], ["C", "2a", 0.306, 0.571, 0.7302], ["C", "2a", 0.3627, 0.0828, 0.4493], ["C", "2a", 0.35, 0.9029, 0.8331], ["C", "2a", 0.4266, 0.528, 0.7127], ["H", "2a", 0.0602, 0.2028, 0.9299], ["H", "2a", 0.0629, 0.2407, 0.1501], ["H", "2a", 0.0664, 0.7946, 0.73], ["H", "2a", 0.086, 0.3741, 0.7676], ["H", "2a", 0.1896, 0.0886, 0.8137], ["H", "2a", 0.2861, 0.9975, 0.9782], ["H", "2a", 0.2733, 0.1657, 0.5783], ["H", "2a", 0.2828, 0.9124, 0.5587], ["H", "2a", 0.3433, 0.2212, 0.396], ["H", "2a", 0.3562, 0.5745, 0.03], ["H", "2a", 0.3593, 0.5316, 0.2471], ["H", "2a", 0.3557, 0.1836, 0.9177], ["H", "2a", 0.3525, 0.9664, 0.379], ["H", "2a", 0.3978, 0.5173, 0.6051], ["H", "2a", 0.467, 0.0835, 0.5306], ["H", "2a", 0.5023, 0.641, 0.7588], ["H", "2a", 0.4678, 0.3866, 0.758], ["O", "2a", 0.0451, 0.9605, 0.5342], ["O", "2a", 0.1303, 0.054, 0.3956], ["O", "2a", 0.2096, 0.4319, 0.6822], ["O", "2a", 0.4529, 0.9376, 0.822], ["Br", "2a", 0.1481, 0.5752, 0.3395]], "relaxed_in": "r²SCAN+rVV10", "starting_structure": "a measured one from the Crystallography Open Database"}, "ground_state": {"method": "r²SCAN+rVV10", "program": "dft", "energy_above_hull_meV_per_atom": 208, "magnetic_order": "none"}, "notes_on_the_results": {"notes": ["Every transition is moved up by 0.90 eV, which makes the least direct gap 4.41 eV, as in HSE06. That is also its band gap.", "The transition across r²SCAN+rVV10's least direct gap, at a point near k = (0.27, 0, 0.33), is weak: its Kane energy 2|p|²/m is 0.57 eV, as a mean over polarisations. The first transition at that point whose mean Kane energy is 1 eV or more lies 0.06 eV higher. But absorption is strong just above that gap, so the transition across the least direct gap doesn't describe the edge.", "Some polarisation reaches 1 per μm at 4.41 eV, and at 4.72 eV all of them do, a spread of 0.30 eV. The first polarisation lies along b and the last at 4° from c, 90° apart.", "Up to 11 eV, the mean ε₂, smoothed by 0.1 eV, has 5 peaks, of which the lowest in energy and the most prominent are 2.6 at 4.5 eV, 3.0 at 5.7 eV, 2.8 at 6.3 eV and 1.6 at 7.9 eV.", "The remaining notes are on the crystal's structure and ground state.", "Its volume ends 9% smaller and its cell's b ends 6% shorter than in the measured structure from which it began. The calculation leaves out thermal and zero-point expansion."]}, "run_times": {"this_property": ["HSE06 single point with band energies (76 atoms, 9 k-points, bands at 9 k-points): 1.8 min on 16 vCPUs (Intel Xeon).", "r²SCAN+rVV10 single point with independent-particle optics (76 atoms, 24 k-points, 12-point k-mesh for the optics, 296 bands, k·p interpolation between the k-points): 99 s on 16 vCPUs (Intel Xeon).", "r²SCAN+rVV10 single point with independent-particle optics (76 atoms, 24 k-points, 1 k-point for the optics, 115 empty bands): 65 s on 16 vCPUs (Intel Xeon).", "Together these used 73 vCPU-minutes."]}}